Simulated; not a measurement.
{"reaction": "Ag(dmap) + H2O → Ag(OH) + Hdmap", "what": "Exchange of dmap in (1-dimethylamino-2-propoxo)silver with H2O, in the gas", "ligands": {"dmap": "1-dimethylamino-2-propoxo", "OH": "hydroxo"}, "about": "Each species is calculated as one uncharged molecule in vacuum, in its lowest form found, whatever its form in a real solid, liquid or vapour. Molecules are chosen to fill series, and some have never been made.", "series": ["Exchange of dmap in M(dmap) with H2O, in the gas", "Exchange of X in AgX with H2O, in the gas"], "method": {"program": "The DFT code, in Gaussian basis sets, with all electrons and scalar relativity (X2C).", "structures": "Shapes, conformers and spins were searched with the learned potential OrbMol-v2. The lowest few of each spin were then relaxed in PBE0-D3(BJ), which also gave the harmonic vibrations. That used x2c-TZVPPall on C and H, and the energies' basis on other atoms.", "energies": "Single points on those structures, each with a search for lower electronic states, in x2c-TZVPPall (quadruple zeta from K on) with added diffuse functions, and with no counterpoise correction. Open shells are unrestricted, and so is a singlet where that lowers it. Each species has the spin that is lowest in ωB97M-V, which is the main method. ωB97M(2) is a double hybrid. Its second-order term can fail badly for a partly filled d shell, above all in the first row.", "CCSD(T)": "On restricted Hartree–Fock orbitals, in x2c-TZVPPall, plus MP2's change on going to x2c-QZVPPall with added diffuse functions. Hf to Hg instead have cc-pwCVTZ-PP and cc-pwCVQZ-PP, with core potentials. The valence is correlated, with any shells just under it, and the rest is frozen. It isn't extrapolated to a complete basis.", "thermal_terms": "An ideal gas at 1 bar, of rigid rotors with PBE0-D3(BJ)'s unscaled harmonic vibrations. The entropy of modes under about 100 cm⁻¹ is damped by Grimme's formula. Only one conformer counts, so entropies and free energies of floppy molecules are rough. All the methods share these terms, and the spin–orbit shift.", "charges_and_bond_orders": "Intrinsic charges and spin populations come from the DFT code's own form of intrinsic atomic orbitals, and bond orders are Wiberg–Mayer indices in similar orbitals.", "spin_orbit_coupling": "Its shift is that of self-consistent two-component PBE0, in a triple-zeta basis with spin–orbit core potentials on heavy atoms. A light degenerate radical has its first-order lowering instead, and a free F, Cl or Br atom has its hydride's shift plus that lowering (an atom's from the DFT code's built-in PBE atom)."}, "check_against_measurements": "This reaction counts as unchecked, as the check had too few cases like it. On 30 measured exchange enthalpies (nearly all the mean, per ligand, of replacing all of a centre's halides, methyls or hydrides with HF or water), ωB97M-V is off by a mean of 5 kJ/mol (11%), and passes the marks that were set beforehand.", "check_of_the_search": "Of 139 random reactions that were searched again, with 2.5 times the effort and other random starts, 0 of 263 species and 2 of 32 saddles came out over 4 kJ/mol lower. The largest fall in a barrier was 41 kJ/mol (13%). The reaction enthalpies moved by a mean of 0.1 kJ/mol (0.04%). That leaves out 1 whose repeat hadn't ended.", "products_less_reactants": {"enthalpy_at_298_K_kJ_per_mol": {"ωB97M-V": 36.6, "PBE0-D3(BJ)": 35.0, "r²SCAN-D4": 39.4, "ωB97M(2)": 41.0, "CCSD(T)": 45.9}, "agreement": "The 5 values agree on its sign. They span 11 kJ/mol, or 30% of ωB97M-V's.", "its_parts_kJ_per_mol": {"ωB97M-V electronic energy": 33.9, "spin–orbit shift": 0.3, "PBE0-D3(BJ) zero-point energy": 5.2, "heating to 298 K": -2.8}, "PBE0-D3(BJ)_entropy_at_298_K_J_per_mol_K": 24, "ωB97M-V_Gibbs_energy_at_1_bar_kJ_per_mol": {"298 K": 29, "500 K": 24, "700 K": 20}, "D3(BJ)_dispersion's_part_of_PBE0's_value_kJ_per_mol": 9.6}, "barrier": {"path": "One step, in the reactant's spin, in which one molecule of the co-reactant binds to the centre, and passes a hydrogen to the leaving ligand's donor atom. No other mechanism was searched, and one may be faster. Any complex of the two reactants isn't calculated here. Where a Lewis acid meets a base such as NH3 or H2O, the barrier from their complex can be higher by 100 kJ/mol or more.", "search": "It's the lowest found in 16 tries with the learned potential OrbMol-v2, refined in PBE0-D3(BJ). Only the potential's own saddle, which lies close by, was followed downhill to both sides.", "check_against_measurements": "This kind of step is unchecked, as the check had no such case. A check on 9 measured activation energies (of β-hydride elimination from alkyls of B, Al and Ga, and of the decay of SiH4, Si2H6 and GeH4) missed its marks, as only 5 gave a saddle in PBE0. With ωB97M-V added for such saddles, 9 of the same cases give one, and ωB97M-V is off by a mean of 10 kJ/mol (6.3%), and most on Si2H6, whose saddle lies under its products. Its changes between like molecules are 83% off, and too few are clear for a verdict.", "notes": ["The saddle lies below the separate reactants, which first bind to each other.", "In enthalpy the saddle lies below the separate products, so parting those takes more than this barrier."], "from_the_separate_reactants_to_the_saddle_without_tunnelling": {"enthalpy_at_298_K_kJ_per_mol": {"ωB97M-V": -63.6, "PBE0-D3(BJ)": -64.3, "r²SCAN-D4": -70.2, "ωB97M(2)": -62.8, "CCSD(T)": -61.9}, "agreement": "The 5 values agree on its sign. They span 8 kJ/mol, or 13% of ωB97M-V's.", "its_parts_kJ_per_mol": {"ωB97M-V electronic energy": -59.0, "spin–orbit shift": -0.2, "PBE0-D3(BJ) zero-point energy": 1.2, "heating to 298 K": -5.7}, "PBE0-D3(BJ)_entropy_at_298_K_J_per_mol_K": -160, "ωB97M-V_Gibbs_energy_at_1_bar_kJ_per_mol": {"298 K": -16, "500 K": 17, "700 K": 50}, "D3(BJ)_dispersion's_part_of_PBE0's_value_kJ_per_mol": -7.2}, "saddle_in_PBE0-D3(BJ)": {"imaginary_wavenumber_cm⁻¹": 349, "breaking": [{"bond": "O–H", "length_Å": 1.13, "order": 0.51}, {"bond": "Ag–O", "length_Å": 2.396, "order": 0.13}], "forming": [{"bond": "O–H", "length_Å": 1.309, "order": 0.35}, {"bond": "Ag–O", "length_Å": 2.268, "order": 0.24}], "moving_hydrogen's_intrinsic_charge_e": 0.36, "centre's_intrinsic_charge_e": 0.68, "atoms_Å": "Ag 0.000 0.000 0.000; O -0.181 -2.386 -0.114; C 0.766 -2.697 -1.066; C 0.670 -4.157 -1.486; C 0.584 -1.820 -2.313; N 0.841 -0.382 -2.104; C 0.234 0.396 -3.178; C 2.278 -0.122 -2.070; H 1.793 -2.533 -0.682; H 0.782 -4.792 -0.607; H 1.437 -4.432 -2.215; H -0.315 -4.355 -1.917; H -0.461 -1.926 -2.616; H 1.220 -2.172 -3.140; H -0.843 0.231 -3.189; H 0.642 0.108 -4.157; H 0.428 1.458 -3.023; H 2.748 -0.405 -3.024; H 2.744 -0.696 -1.271; H 2.460 0.938 -1.892; O 0.513 -1.200 1.855; H 0.232 -1.933 1.042; H -0.123 -1.280 2.567"}}, "rates": {"method": "Transition-state theory for this one path, with no tunnelling or recrossing, for a free precursor molecule in 100 Pa of the co-reactant. It's capped where the step or its reverse would outrun the collisions of hard spheres 5 Å across. Where the two bind by over about 90 kJ/mol, most of the precursor can be held as their complex, and reacts more slowly than this. It's the forward rate alone, in the high-pressure limit, so a small molecule at a reactor's pressure can be far slower, and a surface far faster. The rates aren't checked against measurements, and an error of 10 kJ/mol changes one 8-fold at 300 °C. The methods share their entropies, whose error can be tenfold too, and isn't in the spread.", "200 °C": {"log10_of_the_rate_per_s": {"ωB97M-V": 4.0, "PBE0-D3(BJ)": 4.1, "r²SCAN-D4": 3.6, "ωB97M(2)": 3.5, "CCSD(T)": 2.9}, "spread_across_methods_in_powers_of_ten": 1.2, "in_ωB97M-V": {"set_by": "the products' parting", "ΔH_kJ_per_mol": 35, "log10_of_the_prefactor_of_exp(−ΔH/RT)_per_s": 7.9}}, "300 °C": {"log10_of_the_rate_per_s": {"ωB97M-V": 4.6, "PBE0-D3(BJ)": 4.8, "r²SCAN-D4": 4.3, "ωB97M(2)": 4.2, "CCSD(T)": 3.8}, "spread_across_methods_in_powers_of_ten": 1.0, "in_ωB97M-V": {"set_by": "the products' parting", "ΔH_kJ_per_mol": 35, "log10_of_the_prefactor_of_exp(−ΔH/RT)_per_s": 7.8}}, "400 °C": {"log10_of_the_rate_per_s": {"ωB97M-V": 5.1, "PBE0-D3(BJ)": 5.2, "r²SCAN-D4": 4.8, "ωB97M(2)": 4.7, "CCSD(T)": 4.3}, "spread_across_methods_in_powers_of_ten": 0.9, "in_ωB97M-V": {"set_by": "the products' parting", "ΔH_kJ_per_mol": 35, "log10_of_the_prefactor_of_exp(−ΔH/RT)_per_s": 7.8}}}, "species": [{"species": "Ag(dmap)", "name": "(1-dimethylamino-2-propoxo)silver", "formula": "C5H12AgNO", "spin": "singlet", "spins_tried": ["singlet", "triplet"], "starts_relaxed": {"by the learned potential": 30, "by DFT, until clearly higher": 4}, "in_PBE0-D3(BJ)": {"bonds_to_the_centre": [{"ligand": "dmap", "count": 1, "binds": "by 2 of its 2 possible donor atoms", "distances_Å": {"Ag–O": 2.098, "Ag–N": 2.427}, "sum_of_those_bonds'_orders": 0.64, "ligand's_intrinsic_charge_e": -0.64}], "angles_degrees": {"N–Ag–O": [82]}, "centre's_charge_e": {"intrinsic": 0.63, "Bader": 0.56}, "dipole_moment_D": 5.02, "highest_filled_level_eV": -5.59, "orbital_gap_eV": 3.54, "zero_point_energy_kJ_per_mol": 448.6, "entropy_at_298_K_J_per_mol_K": 420, "strongest_harmonic_infrared_bands_[cm⁻¹,km/mol]": [[1166, 74], [1358, 46], [2852, 104], [2979, 171], [3104, 59]], "atoms_Å": "Ag 0.000 0.000 0.000; O 0.224 -2.082 -0.120; C 0.742 -2.454 -1.336; C 0.333 -3.885 -1.661; C 0.284 -1.559 -2.502; N 0.611 -0.139 -2.345; C -0.140 0.671 -3.288; C 2.037 0.097 -2.509; H 1.853 -2.432 -1.326; H 0.659 -4.543 -0.855; H 0.774 -4.236 -2.600; H -0.755 -3.954 -1.732; H -0.805 -1.638 -2.563; H 0.709 -1.930 -3.449; H -1.208 0.518 -3.138; H 0.103 0.413 -4.330; H 0.088 1.727 -3.135; H 2.377 -0.198 -3.514; H 2.599 -0.478 -1.774; H 2.256 1.156 -2.367"}}, {"species": "H2O", "name": "water", "formula": "H2O", "smiles": "O", "spin": "singlet"}, {"species": "Ag(OH)", "name": "hydroxosilver", "formula": "HAgO", "spin": "singlet", "spins_tried": ["singlet", "triplet"], "starts_relaxed": {"by the learned potential": 14, "by DFT, until clearly higher": 6}, "in_PBE0-D3(BJ)": {"bonds_to_the_centre": [{"ligand": "OH", "count": 1, "distances_Å": {"Ag–O": 2.013}, "bond_order": 0.71, "relaxed_force_constant_N_per_m": 216, "ligand's_intrinsic_charge_e": -0.61}], "centre's_charge_e": {"intrinsic": 0.61, "Bader": 0.56}, "dipole_moment_D": 4.46, "highest_filled_level_eV": -6.87, "orbital_gap_eV": 4.12, "zero_point_energy_kJ_per_mol": 30.9, "entropy_at_298_K_J_per_mol_K": 254, "strongest_harmonic_infrared_bands_[cm⁻¹,km/mol]": [[507, 38], [779, 59], [3886, 35]], "atoms_Å": "Ag 0.000 0.000 0.000; O -0.046 -1.479 1.364; H -0.371 -1.119 2.192"}}, {"species": "Hdmap", "name": "1-dimethylamino-2-propanol", "formula": "C5H13NO", "smiles": "C[C@H](O)CN(C)C", "spin": "singlet"}], "run_times": ["search over shapes, conformers and spins, with the learned potential OrbMol-v2, 4 runs (3 to 20 atoms): 13 to 134 s each on 4 vCPUs (AMD EPYC).", "PBE0-D3(BJ) relaxations and vibrations, in the DFT code, 2 runs (20 atoms): 37 to 398 s each on 8 vCPUs (AMD EPYC).", "single points in four functionals, with PBE0's charges and bond orders, in the DFT code, 3 runs (20 to 23 atoms): 79 to 537 s each on 8 vCPUs (AMD EPYC).", "PBE0-D3(BJ) relaxations and vibrations, in the DFT code, 2 runs (3 atoms): 7 to 192 s each on 4 vCPUs (AMD EPYC).", "single points in four functionals, with PBE0's charges and bond orders, in the DFT code, 2 runs (3 atoms): 13 to 63 s each on 4 vCPUs (AMD EPYC).", "PBE0 single points without and with spin–orbit coupling, in the DFT code, 2 runs (20 to 23 atoms): 23 to 32 s each on 8 vCPUs (AMD EPYC).", "CCSD(T) in a triple-zeta basis, and MP2 in a quadruple-zeta one, in the DFT code (20 atoms): 487 s on 32 vCPUs (Intel Xeon).", "PBE0 single points without and with spin–orbit coupling, in the DFT code, 3 runs (3 to 20 atoms): 3 to 7 s each on 4 vCPUs (AMD EPYC).", "CCSD(T) in a triple-zeta basis, and MP2 in a quadruple-zeta one, in the DFT code, 2 runs (3 atoms): 3 to 9 s each on 4 vCPUs (AMD EPYC).", "CCSD(T) in a triple-zeta basis, and MP2 in a quadruple-zeta one, in the DFT code (20 atoms): 149 s on 16 vCPUs (AMD EPYC).", "search for the saddle point, with the learned potential OrbMol-v2 (23 atoms): 453 s on 4 vCPUs (AMD EPYC).", "PBE0-D3(BJ) saddle search and vibrations, in the DFT code (23 atoms): 370 s on 8 vCPUs (AMD EPYC).", "CCSD(T) in a triple-zeta basis, and MP2 in a quadruple-zeta one, in the DFT code (23 atoms): 33 s on one H200."]}